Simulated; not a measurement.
{"compound": "Sn(NO3)4", "formula": "N4O12Sn", "g_per_mol": 366.7, "ligands_with_charges_guessed_from_their_bond_lengths": {"NO3": "O=[N+]([O-])[O-], bound by 2 O"}, "crystal": "The start is a measured structure (Garner et al., 1967, Journal of the Chemical Society A: Inorganic, Physical, Theoretical (1966-1971) 1967 1949; COD 1528510). As it's used here, it's in P2_1/c and is made of molecules, with 4 N4O12Sn in a primitive cell.", "method": "Plane-wave PAW DFT in VASP 6.6.1, at 520 eV, without spin–orbit coupling. rev-vdW-DF2 relaxed the crystal, with its cell and in its starting symmetry unless a mode at Γ proved clearly unstable, and the free molecule. r²SCAN-D4, r²SCAN+rVV10 and, in all but the dearest crystals, PBE0-D4 are single points on those structures. The compound is taken to stay this crystal and to evaporate whole: melting, other crystal forms, the loss of a ligand and decomposition weren't calculated, so a value doesn't show that it can be sublimed. Each molecule is in a cube that keeps it over 9 Å from its images, with a dipole correction. The crystal's k-mesh is 2×2×2 for its energies, in a primitive cell of 7.9×8.7×13.8 Å. PBE0's exact exchange is cut off at 7 Å in both phases. No larger or smaller molecule was tried in the vapour. Every method shares rev-vdW-DF2's harmonic vibrations. The crystal has no thermal expansion or disorder, which overstates the entropy of sublimation and the pressure. The gas is ideal, with one conformer and any mirror image. Above its melting point the real pressure is the liquid's, which is lower. The vibrations come from finite differences, of 0.015 Å in the gas and 0.015 Å in the crystal, in a cell of 204 atoms at one k-point, with Phonopy and no dipole–dipole correction. Imaginary modes count as real, and none as under 8 cm⁻¹.", "known_errors": ["In a check against measurements, rev-vdW-DF2 met our marks for enthalpies and temperatures, but missed our mark for changes between like compounds. They're mostly halides, carbonyls, cyclopentadienyls and β-diketonates, with no amide or alkoxide. Some vibrations, single points and gases' shapes were redone after its first scores.", "On 69 measured crystals the enthalpy's mean error was 13% in rev-vdW-DF2, 13% in r²SCAN-D4, 19% in r²SCAN+rVV10 and 11% in PBE0-D4, with biases of +8%, +3%, +17% and +3%. Part of that is the measurements', as two of one compound differ by 13% on average, in the 39 that have several. In rev-vdW-DF2 the change between 92 like pairs was off by 14 kJ/mol (81% of its mean size), with the right sign in 40 of the 53 changes of 10 kJ/mol or more.", "On 29, the kelvins at which a measured pressure is reached were off by 8%, 12%, 8% and 12%, in that order of methods, and the pressures by a mean 1.0, 1.6, 1.0 and 1.7 powers of ten. For the 16 metal-organics, hypothetical packings included, log10 of the calculated pressure over the measured one averaged +1.2, +1.9, +0.1 and +2.4, and 9 M(acac)3's entropies of sublimation were 12 to 20% too high, which r²SCAN+rVV10's high enthalpies offset.", "Hypothetical packings were off by 24% in 25 enthalpies and 15% in 6 temperatures, in rev-vdW-DF2. The worst temperature, ZrBr4's, was off by -44%.", "A second DFT program, our DFT code, repeated 44 early crystals' static energies on the same structures. It differed by a mean 1.5% in r²SCAN+rVV10, but was always lower in rev-vdW-DF2: by 4 to 7% for compounds with carbon, and by up to 18% for halides.", "In small crystals, 680 eV (six tested) or finer grids (five) moved the static energies by 0.6% at most. Another 3 Å on the least vacuum and the mesh's least repeat (eleven) moved them by up to 0.3%, or 2% in SbI3. A larger cell for the vibrations moved six crystals' entropies by up to 1.6%, and their lowest optical modes by up to 7%, but in 39 whose first cell had forces of over 0.04 eV/Å it moved the entropy by up to 6%, and in 17 of those a low mode by 10 to 58%. ", "For a random 30 early molecules of over 35 atoms, a longer search of the gas's shapes, from another seed, gained at most 0.6 kJ/mol (0.3% of the static energy). "], "spin": {"net_unpaired_electrons": "0", "about": "No other spin of the crystal's own molecule was calculated."}, "sublimation": [{"change": "Sn(NO3)4, crystal → Sn(NO3)4, gas", "static_energy_kJ_per_mol": {"rev-vdW-DF2": 82.2, "r²SCAN-D4": 84.3, "r²SCAN+rVV10": 100.1, "PBE0-D4": 78.1, "range": "22.0 kJ/mol, 26% of their mean size"}, "enthalpy_at_298_K_kJ_per_mol": {"rev-vdW-DF2": 76.9, "r²SCAN-D4": 79.0, "r²SCAN+rVV10": 94.8, "PBE0-D4": 72.8, "range": "22.0 kJ/mol, 27% of their mean size"}, "entropy_at_298_K_and_1_bar_J_per_mol_K": 205, "zero_point_change_kJ_per_mol": -3.5}], "vapour_pressure_over_the_crystal": {"°C": [-25, 25, 75], "log10_Pa": {"r²SCAN-D4": [-0.9, 1.9, 3.9], "r²SCAN+rVV10": [-0.9, 1.5], "PBE0-D4": [0.4, 3.0, 4.8]}, "K_at_which_it_is_133_Pa_(1_Torr)": {"rev-vdW-DF2": 295, "r²SCAN-D4": 303, "r²SCAN+rVV10": 364, "PBE0-D4": 279, "range": "85 K, 27% of their mean size"}}, "parts_of_the_first_static_energy_kJ_per_mol": {"parting_the_rigid_molecules_in_rev-vdW-DF2": 85.1, "their_relaxing_in_the_gas_in_rev-vdW-DF2": -2.8, "the_D4_term_of_r²SCAN-D4": 46.8, "the_D4_term_of_PBE0-D4": 81.3}, "in_rev-vdW-DF2": {"mean_bonds_Å": {"measured": {"Sn–O": 2.163}, "relaxed_crystal": {"Sn–O": 2.204}, "gas": {"Sn–O": 2.2}}, "crystal": {"density_g_per_cm3": 2.655, "short_contacts_between_molecules_Å": {"O···N": 2.87, "O···O": 2.89, "N···N": 3.75, "Sn···O": 3.96}, "lowest_optical_modes_at_Γ_cm-1": "20 33 36 37 41 41 42 43 45 45 46 51", "space_group": "P2_1/c", "hall_symbol": "-P 2ybc", "cell_Å_and_degrees": [7.855, 13.799, 10.176, 90.0, 123.717, 90.0], "fractional_sites": "Sn 0.6767 0.1706 0.4612; O 0.1487 0.0180 0.7528; O 0.0189 0.3950 0.5737; O 0.4012 0.9902 0.1159; O 0.2074 0.2794 0.4339; O 0.8466 0.0789 0.6779; O 0.9678 0.1043 0.5318; O 0.8066 0.2882 0.3924; O 0.8571 0.2858 0.6269; O 0.5114 0.0355 0.3608; O 0.5681 0.1288 0.2149; O 0.4015 0.2601 0.3397; O 0.4795 0.1830 0.5548; N 0.9969 0.0638 0.6614; N 0.9013 0.3279 0.5318; N 0.4874 0.0478 0.2222; N 0.3533 0.2427 0.4435"}, "gas": {"Sn(NO3)4": {"search": "The learned potential OrbMol-v2 relaxed 8 shaken starts, with any groups turned, and no other isomer tried. DFT relaxed the shape that it has in the crystal's start, and the potential's lowest. They ended within 0.3 kJ/mol.", "ligand_atoms_at_bonding_distance": "Sn has 8 O", "dipole_D": 0.0, "symmetry_within_0.3_Å": {"symmetry_number": 4}, "lowest_modes_cm-1": "53 57 57 71 100 100 115 126 126 154 189 189", "structure_Å": "Sn 0.000 0.000 0.000; O -2.577 0.081 2.847; O -2.465 -0.637 -2.877; O 2.229 2.858 1.271; O 2.812 -2.303 -1.242; O -0.899 -0.942 1.811; O -1.639 0.971 1.036; O -1.062 0.726 -1.823; O -1.376 -1.304 -1.054; O 1.431 0.787 1.427; O 0.764 2.086 -0.210; O 1.584 -0.454 -1.410; O 1.197 -1.870 0.221; N -1.758 0.026 1.967; N -1.687 -0.406 -1.987; N 1.520 1.983 0.848; N 1.925 -1.603 -0.828"}}}, "run_times": ["r²SCAN single point on a molecule, to choose its spin, in VASP (17 atoms): 87 s on 16 vCPUs (AMD EPYC).", "rev-vdW-DF2 relaxation of a crystal and its cell in VASP (68 atoms): 1,459 s on 16 vCPUs (AMD EPYC).", "rev-vdW-DF2 force constants of a crystal by finite differences in VASP, 7 runs (204 atoms): 2,491 to 7,324 s each on 32 vCPUs (AMD EPYC).", "phonons and free energies from the force constants, in Phonopy (68 atoms): 4 s on 4 vCPUs (Intel Xeon).", "single points on a crystal, up to r²SCAN+rVV10, in VASP (68 atoms): 362 s on 16 vCPUs (AMD EPYC).", "single points on a crystal, up to PBE0, in VASP (68 atoms): 6,911 s on 16 vCPUs (AMD EPYC).", "rev-vdW-DF2 single point on a molecule in its crystal's shape, in VASP (17 atoms): 86 s on 16 vCPUs (AMD EPYC).", "a search of a molecule's shapes, with the learned potential OrbMol-v2 (17 atoms): 25 s on 8 vCPUs (AMD EPYC).", "rev-vdW-DF2 relaxation of a molecule in VASP, 2 runs (17 atoms): 721 to 836 s each on 16 vCPUs (AMD EPYC).", "rev-vdW-DF2 force constants of a molecule by finite differences in VASP (17 atoms): 1,878 s on 16 vCPUs (AMD EPYC).", "single points on a molecule, up to r²SCAN+rVV10, in VASP (17 atoms): 219 s on 16 vCPUs (AMD EPYC).", "single points on a molecule, up to PBE0, in VASP (17 atoms): 224 s on 16 vCPUs (AMD EPYC)."]}